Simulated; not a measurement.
{"formula": "Sc2Mg2Ag2CdTl", "space_group": "P-4m2", "property": "optical response and colour of a metal", "method": {"name": "r²SCAN", "program": "dft", "known_error": "In our tests on 21 metals, its reflectance near 633 nm missed the measured one by 4 percentage points in the median, but by 19 to 28 in copper, TiN and AuAl₂, and in an earlier test by 38 in VN."}, "notes": ["The spectrum is that of independent particles, without local fields or spin–orbit coupling. The free electrons' damping isn't calculated, but taken as 0.1 eV. The transitions between bands are smeared by 0.1 eV, and their lifetimes, which would smooth peaks and dips, are left out.", "A reflectance is a flat surface's at normal incidence, and the colour is that of its mirror reflection in daylight. They and ε are means over polarisations. The film is free-standing and has that mean ε, and the sunlight is AM1.5G. The sphere is far smaller than the wavelength, and a value for a range is a mean over photon energy. The dip is the lowest clear local minimum from 390 to 750 nm, and its place is only rough.", "r²SCAN puts the filled d bands of Ag too high, so any transitions from them begin too low, in a true metal by some tenths of an eV.", "The lowest plasmon is taken as the first energy at which ε₁ rises through zero with an ε₂ under 2, or under 5 if that zero is sharp. The strongest peak of energy loss can lie far higher. Over 8 eV ε₁ often grazes zero, so the plasmon can be many eV wide, and another zero could have counted. Its energy hasn't been tested against measurement."], "structure": {"cell": {"a": 4.855, "c": 6.85}, "sites": [["Sc", "2g", 0, 0.5, 0.2491], ["Mg", "2g", 0, 0.5, 0.7569], ["Ag", "1a", 0, 0, 0], ["Ag", "1c", 0.5, 0.5, 0.5], ["Cd", "1b", 0.5, 0.5, 0], ["Tl", "1d", 0, 0, 0.5]], "relaxed_in": "r²SCAN", "starting_structure": "a calculated one from the Open Quantum Materials Database"}, "values": {"unscreened_plasma_energy_of_free_electrons_eV": 4.48, "least_unscreened_plasma_energy_over_polarisations_eV": 4.33, "polarisation_of_plasmon_and_onset": "none, as they are those of the mean ε", "lowest_plasmon_eV": 11.44, "interband_onset_eV": null, "reflectance_percent": {"450 nm": 46, "550 nm": 37, "633 nm": 48, "650 nm": 50}, "permittivity_at_633_nm": {"ε1": -2.2, "ε2": 10}, "dip_in_reflectance": {"wavelength_nm": 540, "reflectance_percent": 36}, "interband_ε2": {"0.5 eV": 35, "0.75 eV": 43, "1 eV": 40, "1.25 eV": 27, "1.5 eV": 16, "2 eV": 9.7, "3 eV": 18, "5 eV": 8.6}, "plasmonic_quality_−ε1/ε2_at_633_nm": 0.22, "colour_CIELAB": {"L*": 69, "a*": 10, "b*": -7, "C*": 12}, "sunlight_absorbed_by_an_opaque_piece_percent": 42, "daylight_through_a_10_nm_film_percent": 40, "width_of_hyperbolic_range_eV": 0.0, "absorption_of_a_small_sphere_in_water_um2_per_um3": {"400 to 700 nm": 17, "700 to 1350 nm": 6.4}, "mean_interband_ε2_from_800_to_2500_nm": 33}, "ground_state": {"method": "r²SCAN", "program": "dft", "energy_above_hull_meV_per_atom": 2, "magnetic_order": "none"}, "notes_on_the_results": {"notes": ["The free electrons' plasma energy is 4.48 eV (4.6 across c and 4.3 along c). The mean ε₁ first rises through zero at 2.10 eV, but with an ε₂ of 9.5 that is too damped to count as a plasmon. The lowest zero that is sharp, or has little loss, is the plasmon at 11.44 eV.", "Up to 8 eV, the mean ε₂ of the transitions between bands has a local peak of 18 at 3.0 eV. It is already over 1 at 0.3 eV, the lowest energy that is looked at, so no onset is given. A clear window, in which it stays under 1 just above the plasmon, is looked for only where the plasmon lies under 5 eV.", "Between 0.5 and 5 eV, a small sphere of it in water absorbs with its most prominent peak at 2.07 eV, where its cross-section for each volume is 21 μm² per μm³ and ε is −0.46 + 9.5i. By 5 eV that cross-section has risen further, to 62. The sphere's plasmon needs ε₁ near −3.5 and a small ε₂."]}, "run_times": {"this_property": ["r²SCAN single point with independent-particle optics (8 atoms, 392 k-points, 196-point k-mesh for the optics, 115 bands, k·p interpolation between the k-points): 37 s on 4 vCPUs (AMD EPYC)."]}}